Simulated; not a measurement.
{"formula": "Cs(NH3)OH", "space_group": "C2/m", "property": "Bader charges", "method": {"name": "r²SCAN+rVV10, with Bader's analysis of the density", "program": "our DFT code", "known_error": "In our tests on over 100 crystals, our DFT code's and VASP's mean charges of an element differed by 0.01 e in the median, and by about 0.3 e at most, in perchlorates, where our DFT code's match a calculation with all the electrons."}, "notes": ["Sites are numbered by element in the order of the structure's list, and are given only where an element's atoms differ by 0.05 e or more.", "A Bader charge is not an oxidation state: in a salt it's usually smaller, and in an alloy it also counts how the atoms share the space.", "Our own script averages the atoms' charges, and gives any maximum of the density on a bond between two like atoms of a non-metal or metalloid to those atoms.", "The remaining notes are on the crystal's structure and ground state.", "The gap in r²SCAN+rVV10 is typically 20 to 30% too narrow, by our tests."], "caution": "The crystal's structure or ground state is in some doubt; see the notes after the results.", "structure": {"cell": {"a": 9.539, "b": 5.29, "c": 8.316, "beta": 124.4}, "sites": [["Cs", "4i", 0.0746, 0, 0.3225], ["O", "4i", 0.2718, 0, 0.7579], ["N", "4i", 0.3351, 0, 0.1564], ["H", "4i", 0.3083, 0, 0.0179], ["H", "4i", 0.3921, 0, 0.813], ["H", "8j", 0.2179, 0.3416, 0.8274]], "relaxed_in": "r²SCAN+rVV10", "starting_structure": "a calculated one from the Alexandria database"}, "values": {"mean_charges_e": {"Cs": 0.86, "O": -1.32, "N": -1.3, "H": 0.44}, "charges_of_unlike_sites_e": {"H1": 0.43, "H2": 0.51, "H3": 0.41}, "mean_basin_volumes_Å3": {"Cs": 35.6, "O": 18.6, "N": 18.8, "H": 3.0}}, "ground_state": {"method": "r²SCAN+rVV10", "program": "our DFT code", "energy_above_hull_meV_per_atom": 24, "magnetic_order": "none"}, "notes_on_the_results": {"notes": ["The remaining notes are on the crystal's structure and ground state.", "The crystal lies 24 meV per atom above another structure of this formula, one from the Materials Project in space group P2_1/c."]}, "run_times": {"this_property": ["Our DFT code, r²SCAN+rVV10 single point with Bader charges (14 atoms, 240 k-points): 8 s on 16 vCPUs (Intel Xeon)."]}}